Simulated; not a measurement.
{"formula": "ZrNb3V8", "space_group": "P3m1", "property": "relaxed structure and formation energy", "method": {"name": "r²SCAN", "program": "dft", "known_error": "On alloys and other crystals with few anions or none in our tests, it missed measured formation enthalpies by 0.05 eV per atom and volumes by 1.5% on average. Its competing phases and elements may have used any of our builds. Put on one zero, their energies agreed within 0.13 meV per atom in nine of ten, but about one magnetic run in fifty ended in another state."}, "notes": ["A learned potential took the relaxation's first steps, and DFT finished it. No distortion of lower symmetry was looked for, except any that an order of spins or orbitals brings, so the crystal may be unstable against one.", "The hull is built from a list of measured and predicted phases of these elements, in the same method. Most of those were relaxed by a learned potential and then loosely by DFT, which in a few left the potential's cell as it was.", "In our tests the cohesive energies of 22 transition metals missed by 0.4 eV per atom on average, and a compound carries its elements' errors in proportion.", "The states at the Fermi level are averaged over about 0.1 eV.", "A label such as Nb1 counts that element's sites, in the structure's order.", "The formation energy is relative to ω-Zr (lower in r²SCAN than its usual form), bcc Nb and bcc V.", "Our list of phases has no other structure of this formula, so none was compared."], "values": {"formation_energy_eV_per_atom": -0.025, "energy_above_hull_meV_per_atom": 23, "cohesive_energy_eV_per_atom": 5.22, "band_gap_eV": 0.0, "states_at_fermi_level_per_eV_per_atom": 1.27, "unenhanced_sommerfeld_coefficient_mJ_per_K2_per_mol_of_atoms": 3.0, "density_g_per_cm3": 6.99, "volume_Å3_per_atom": 15.39, "magnetic_order": "none", "dimensions_of_bonding": 3, "is_polar": true, "nearest_neighbours_Å": {"V–V": 2.49, "Nb–V": 2.87, "Zr–V": 2.97}, "neighbours": {"Zr": "12 V (3 at 2.97 and 9 at 3.00 Å) and 4 Nb (1 at 3.10 and 3 at 3.13 Å)", "Nb1": "12 V (3 at 2.87, 6 at 2.98 and 3 at 2.99 Å), 1 Zr at 3.10 Å and 3 Nb at 3.11 Å", "Nb2": "12 V (3 at 2.90, 6 at 2.96 and 3 at 3.00 Å) and 4 Nb (1 at 3.03 and 3 at 3.11 Å)", "Nb3": "12 V (9 at 2.99 and 3 at 3.00 Å), 1 Nb at 3.03 Å and 3 Zr at 3.13 Å", "V1": "6 V (3 at 2.49 and 3 at 2.51 Å) and 6 Nb (3 at 2.99 and 3 at 3.00 Å) [icosahedron]", "V2": "6 V (3 at 2.56 and 3 at 2.57 Å), 3 Zr at 3.00 Å and 3 Nb at 3.00 Å [icosahedron]", "V3": "6 V (3 at 2.51, 1 at 2.57 and 2 at 2.60 Å), 4 Nb (1 at 2.90, 2 at 2.98 and 1 at 2.99 Å) and 2 Zr at 3.00 Å [icosahedron]", "V4": "6 V at 2.49 to 2.59 Å, 5 Nb (1 at 2.87, 2 at 2.96 and 2 at 2.99 Å) and 1 Zr at 2.97 Å [icosahedron]"}, "lowest_mixture_of_other_formulas": [{"formula": "NbV2", "space_group": "P6_3/mmc", "share_of_atoms": 0.75, "formation_energy_eV_per_atom": -0.063, "structure_is_by_analogy": true}, {"formula": "V", "share_of_atoms": 0.167}, {"formula": "Zr", "share_of_atoms": 0.083}], "energy_above_that_mixture_meV_per_atom": 23}, "structure": {"cell": {"a": 5.115, "c": 8.152}, "sites": [["Zr", "1a", 0, 0, 0], ["Nb", "1a", 0, 0, 0.3797], ["Nb", "1b", "1/3", "2/3", 0.4998], ["Nb", "1b", "1/3", "2/3", 0.8717], ["V", "1c", "2/3", "1/3", 0.438], ["V", "1c", "2/3", "1/3", 0.9368], ["V", "3d", 0.4971, 0.5029, 0.192], ["V", "3d", 0.8355, 0.1645, 0.6827]], "relaxed_in": "r²SCAN", "before_relaxation": {"source": "a calculated one from the Open Quantum Materials Database", "space_group": "P3m1", "cell": {"a": 5.099, "c": 8.2}, "sites": [["Zr", "1a", 0, 0, 0], ["Nb", "1a", 0, 0, 0.379], ["Nb", "1b", "1/3", "2/3", 0.5001], ["Nb", "1b", "1/3", "2/3", 0.8713], ["V", "1c", "2/3", "1/3", 0.4381], ["V", "1c", "2/3", "1/3", 0.9368], ["V", "3d", 0.497, 0.503, 0.1918], ["V", "3d", 0.8356, 0.1644, 0.683]]}}, "notes_on_the_results": {"notes": ["The relaxed crystal is itself among the listed phases, one from OQMD.", "No lower state came from starting with parallel or opposed spins."]}, "run_times": {"relaxation_and_ground_state": ["The learned potential PET-OMat, first guess at the structure, which DFT may not use (12 atoms): 10 s on 4 vCPUs (AMD EPYC).", "r²SCAN single point, 16 runs (12 atoms): from 14 s (240 k-points, light settings) to 35 s (240 k-points, spin-polarised, light settings) on 4 vCPUs (AMD EPYC), summing to 7.9 min.", "r²SCAN single point, 4 runs (12 atoms, 240 k-points, spin-polarised, light settings): 19 to 33 s each on 16 vCPUs (AMD EPYC), summing to 99 s.", "r²SCAN relaxation (12 atoms, 243 k-points, 6 steps): 15 s on 16 vCPUs (AMD EPYC).", "r²SCAN single point with band energies (12 atoms, 288 k-points, bands at 173 k-points): 16 s on 16 vCPUs (AMD EPYC).", "Together these used 67 vCPU-minutes."]}}